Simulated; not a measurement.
{"formula": "Bi3InO6", "space_group": "R-3", "property": "point defect", "of": {"defect": "Bi on In's site", "site": ["In", "3b", 0, 0, 0.5]}, "method": {"name": "HSE06 supercell at one k-point, with the atoms held where r²SCAN left them after a search in PBEsol, and corrected for its size", "program": "VASP 6.6.1, with our DFT code for the band gap and the permittivities, and pydefect 0.10.1 for the correction", "known_error": "This sort of defect wasn't checked systematically, but donors' levels deeper than 0.1 eV were 0.3 eV from measured ones on average, and anion vacancies' 0.5 eV."}, "notes": ["Charges from +2 to 0 were calculated, in a supercell of 60 atoms whose images lie 10.3 Å apart. There, at one mean-value k-point, away from Γ, VASP relaxed twelve defect structures with PBEsol, and then, with r²SCAN, the best at each charge that the defect held. A relaxation stops, often at its first step in the second functional, once it is predicted to gain under 4 meV more in the first or 8 meV in the second, and that gain is counted. One that runs out of steps may have up to 50 meV left. The size correction (after Kumagai and Oba) uses a static permittivity of 15 to 28 by axis. Of two sites it is on the one that is lowest at a charge of +2, by 0.05 eV in PBEsol. Its other charges were started only there, and on another site its levels may differ.", "Only the nearest neighbours are listed, so longer bonds may be left out.", "In such a compound of Bi, HSE06's gap may be too wide as well as too narrow, and the levels' depths err with it.", "The remaining notes are on the crystal's structure and ground state.", "With spin–orbit coupling a gap in r²SCAN is usually too narrow, so it needn't be nearer the real one than the gap without."], "caution": "Some of these results are doubtful; see the notes after them.", "values": {"host_band_gap_eV": 3.38, "stable_charges": null, "transition_levels": [{"charges": "+2/0", "above_valence_band_eV": null, "below_conduction_band_eV": null}]}, "structure": {"cell": {"a": 10.327, "c": 10.749}, "sites": [["Bi", "18f", 0.05, 0.2571, 0.2031], ["In", "3a", 0, 0, 0], ["In", "3b", 0, 0, 0.5], ["O", "18f", 0.0202, 0.1725, 0.8715], ["O", "18f", 0.0562, 0.2017, 0.3936]], "relaxed_in": "r²SCAN", "starting_structure": "a calculated one from the Alexandria database"}, "ground_state": {"method": "r²SCAN", "program": "our DFT code", "energy_above_hull_meV_per_atom": 59, "magnetic_order": "none"}, "notes_on_the_results": {"notes": ["VASP then ran HSE06 on three of the defect's structures and on the perfect cell, with the atoms held. Those are the states that were stable in r²SCAN or might become so, and the hybrid hasn't tested any other charge. The valence-band top is the perfect cell's highest level, moved by r²SCAN's step from its k-point to the true top, and the gap of 3.4 eV is HSE06's by our DFT code. These values leave out spin–orbit coupling, which narrows the ground state's gap by 0.23 eV.", "The study in r²SCAN has these doubts. At a charge of +2, but for the move of the valence-band top to HSE06's, holes are bound hardly more deeply than in the perfect crystal, if at all, and may lie on the host. So that charge isn't counted. Whether a charge more positive than 0 is stable isn't known, since that turns on an energy that this method can't give. The hybrid ran only on its structures, so a level beside a charge of +2 isn't settled here either.", "As the Fermi level rises through the gap, the defect's charge seems to go from +2 to 0. (+2/0) isn't settled, and came out 0.91 eV above the valence-band top and 2.47 eV below the conduction-band bottom. It takes more than one electron at once (negative U), and there the charge +1 lies 0.27 eV higher. No negative state was found to be stable in the gap.", "Counting from the valence-band top, the study from r²SCAN's energies, in the same gap, has (+2/0) at 0.94 eV. Not all of that study's levels are settled.", "At a charge of +2, it has 6 O at 2.14 Å, where In had 6 O at 2.19 Å. At a charge of 0, it has 6 O at 2.35 Å, where In had 6 O at 2.19 Å.", "No run was made at a negative charge, since the search stops where PBEsol shows no level of the defect's own for more electrons, so such a state isn't ruled out.", "The remaining notes are on the crystal's structure and ground state.", "Without spin–orbit coupling, a wide gap in r²SCAN of an oxide of Bi is typically within about 10% of the measured edge of absorption."]}, "run_times": {"this_property": ["Our DFT code, r²SCAN single point (20 atoms, 54 k-points): 14 s on 4 vCPUs (Intel Xeon Platinum 8488C).", "Our DFT code, HSE06 single point with band energies (20 atoms, 54 k-points, bands at 3 k-points): 2.9 min on 16 vCPUs (AMD EPYC).", "Our DFT code, r²SCAN single point with band energies (20 atoms, 81 k-points, bands at 4 k-points): 11 s on 4 vCPUs (Intel Xeon 6975P-C).", "Our DFT code, r²SCAN DFPT Γ-point phonons, permittivity and Born charges with their ground state (20 atoms, 54 k-points, further k-points of its own for the field's response): 74 s on 16 vCPUs (AMD EPYC).", "pydefect, finite-size charge corrections, 11 runs: 2 to 3 s each on 4 vCPUs, summing to 23 s.", "Its runs, timed or not, include those on the perfect crystal, and the semilocal search for the defect's structures."]}}